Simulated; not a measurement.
{"material": "amorphous Sb₃₄Ge₃₁Te₃₅", "nominal_atomic_percent": {"Ge": 31.0, "Sb": 34.0, "Te": 35.0}, "how_its_cells_were_made": "A learned potential (a NEP) cooled 6 melts of about 100 atoms (starting temperature 1200 K) at 0.7 K/ps, under 0.3 GPa, and another, PET-MAD, annealed them. VASP, in r²SCAN+rVV10 without spin, then relaxed each glass's atoms and volume at 0 K. The melts were cooled under a load, which was chosen to bring six trial glasses near their measured densities. So fast a quench leaves more disorder than a real glass has, and the composition may really crystallise or unmix.", "cell": "Number 1 of 6. One cell's values scatter about the glass's.", "atoms_in_the_cell": {"Ge": 31, "Sb": 34, "Te": 35}, "structure": {"method": "A learned potential's quench, last relaxed in r²SCAN+rVV10 by our DFT code.", "cubic_cell_side_angstrom": 14.61, "positions_angstrom": {"Ge": [[12.08, 7.95, 11.6], [1.81, 11.44, 12.74], [4.91, 9.98, 3.17], [9.99, 3.42, 1.21], [7.44, 12.47, 2.65], [3.38, 8.16, 8.23], [2.94, 9.03, 4.29], [1.97, 11.31, 10.25], [13.43, 0.83, 2.03], [13.23, 1.68, 4.38], [2.56, 2.82, 10.87], [4.98, 4.65, 0.29], [13.07, 11.59, 10.84], [8.45, 11.01, 4.46], [8.78, 1.16, 1.12], [2.38, 1.87, 14.42], [13.97, 11.9, 0.87], [2.5, 8.13, 0.36], [0.85, 0.16, 0.78], [14.13, 14.55, 5.98], [3.14, 5.9, 13.86], [8.31, 3.49, 7.42], [10.85, 7.75, 0.81], [0.92, 9.22, 13.39], [3.83, 2.88, 1.52], [12.4, 14.44, 8.33], [9.44, 5.26, 2.97], [8.19, 4.39, 9.75], [1.34, 9.08, 9.35], [3.24, 6.83, 11.57], [10.69, 4.05, 6.77]], "Sb": [[1.68, 12.53, 2.05], [8.1, 0.86, 8.0], [6.68, 11.87, 12.61], [11.99, 13.2, 2.14], [8.43, 11.39, 0.33], [7.34, 7.87, 11.56], [13.14, 3.66, 10.99], [4.81, 9.52, 0.5], [3.24, 13.82, 7.23], [14.2, 9.83, 7.47], [7.81, 14.48, 12.23], [3.42, 2.85, 5.75], [5.34, 6.03, 2.53], [8.68, 10.46, 11.01], [6.91, 3.81, 3.51], [3.67, 12.15, 14.55], [4.88, 12.68, 3.41], [0.54, 7.51, 11.35], [0.74, 2.99, 7.05], [11.73, 8.43, 4.69], [14.14, 7.1, 6.37], [4.87, 10.25, 7.33], [10.33, 14.35, 6.48], [9.98, 11.42, 6.75], [9.67, 1.98, 10.16], [6.97, 3.53, 13.5], [11.38, 2.07, 12.72], [9.88, 4.56, 13.36], [6.33, 0.93, 14.57], [11.69, 6.36, 7.8], [13.38, 9.4, 0.36], [5.25, 1.49, 3.22], [4.16, 5.78, 9.25], [12.0, 2.5, 8.59]], "Te": [[0.32, 12.86, 8.92], [4.35, 12.15, 9.52], [2.27, 10.92, 5.95], [4.46, 9.11, 11.68], [3.07, 6.95, 5.87], [4.09, 1.62, 8.41], [1.26, 4.06, 13.39], [8.74, 14.6, 3.46], [9.6, 7.56, 6.27], [6.02, 3.29, 10.86], [8.33, 6.69, 0.88], [11.46, 10.27, 13.01], [9.96, 6.54, 10.66], [14.44, 13.27, 13.24], [10.33, 10.07, 2.84], [1.07, 8.38, 2.59], [2.75, 4.82, 2.99], [5.85, 13.34, 5.97], [14.32, 4.02, 4.66], [12.63, 2.93, 0.72], [12.39, 6.11, 13.74], [6.36, 4.65, 6.14], [9.91, 13.82, 14.15], [6.74, 6.97, 8.93], [10.7, 2.55, 4.59], [11.9, 9.74, 9.18], [7.75, 11.47, 8.51], [11.16, 13.45, 10.52], [13.16, 12.42, 4.6], [12.08, 6.32, 2.81], [0.55, 5.42, 8.51], [6.78, 8.95, 4.69], [2.05, 0.51, 4.68], [3.62, 0.75, 12.37], [0.26, 1.46, 10.78]]}}, "density": {"method": "The volume that VASP's r²SCAN+rVV10 gave after the learned potential's quench.", "known_error": "It was about 4% under the measured density in 32 chalcogenide glasses and films.", "g_per_cm3": 5.78}, "thermal_conductivity": {"method": "Calculated by the harmonic theory of Allen and Feldman, in r²SCAN+rVV10 without spin, by our plane-wave PAW DFT code. That relaxed the cell's atoms again at its volume, to 0.003 eV/Å, and found its force constants by perturbation theory, at 300 eV and Γ. They were interpolated to 4×4×4 wavevectors. The long-ranged forces of the Born charges are left out in this cell, where the filled and empty levels at that k-point, which may be a defect's, lie within 0.5 eV, and the levels there are smeared by 0.05 eV. A mode's diffusivity sums its couplings to the others by the heat flux, and we gave that sum's delta function a Gaussian's standard deviation of 0.31 meV, which is four spacings of the lower half of the modes. The modes have Bose–Einstein statistics, and the structure is frozen at every temperature. Anharmonicity, the long free paths of sound waves, any electrons' heat and a film's interfaces are left out.", "known_error": "It usually reads low, and it failed its check on changes. For about 35 chalcogenide glasses and films at room temperature, it gave a median of about 0.75 of the measured value, and 0.6 to 1.15 for eight in ten. Most bulk selenides read about 0.7, as did Ge₂Sb₂Te₅, the best-measured film, while one laboratory's films and two Te-rich glasses mostly read high. It followed the changes among bulk Ge–Ga–Se glasses, but among like tellurides it did worse than assuming none. Other temperatures are unchecked, and many such glasses soften or crystallise below 600 K.", "at_300_k_w_per_m_k": 0.165, "along_x_y_and_z_at_300_k_w_per_m_k": [0.16, 0.158, 0.178], "by_temperature_w_per_m_k": {"100 K": 0.155, "150 K": 0.161, "200 K": 0.163, "250 K": 0.165, "300 K": 0.165, "400 K": 0.166, "500 K": 0.166, "600 K": 0.166}}, "run_times": ["r²SCAN+rVV10 relaxation, perturbation theory and Allen–Feldman sums in our DFT code (100 atoms): 1,018 s on 16 vCPUs (AMD EPYC)."]}